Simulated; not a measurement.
{"formula": "BaPb2BrF5", "space_group": "P4/nmm", "property": "elastic stiffness", "method": {"name": "r²SCAN, from the stresses under strains of about 1% with the atoms relaxed, at 0 K", "program": "dft", "known_error": "In our tests of r²SCAN on semiconductors and insulators without moments, the bulk modulus was typically 6% from the measured one (167 crystals), and the shear modulus 4%, mostly too high (57)."}, "notes": ["The constants are the independent ones, in Voigt's notation, with x along a and y in the plane of a and b.", "The first three moduli are a polycrystal's, as Hill's means of Reuss's and Voigt's bounds, and they give the sound speeds and the Debye temperature. The hydrostatic bulk modulus is a single crystal's, in the limit of zero pressure. The minimum conductivity is Cahill's estimate of what vibrations alone would carry in the same solid fully disordered, at high temperature, and isn't the crystal's.", "An elastically stable crystal can still have unstable vibrations.", "The values leave out spin–orbit coupling.", "The remaining notes are on the crystal's structure and ground state.", "Without spin–orbit coupling, the gap in r²SCAN of a halide of Tl or Pb is typically about 10% too narrow.", "With spin–orbit coupling a gap in r²SCAN is usually too narrow, so it needn't be nearer the real one than the gap without."], "structure": {"origin_choice": 2, "cell": {"a": 5.954, "c": 9.731}, "sites": [["Ba", "2a", 0.75, 0.25, 0], ["Pb", "2c", 0.25, 0.25, 0.2752], ["Pb", "2c", 0.25, 0.25, 0.6795], ["Br", "2b", 0.75, 0.25, 0.5], ["F", "2c", 0.25, 0.25, 0.0387], ["F", "8j", 0.0156, 0.0156, 0.8137]], "relaxed_in": "r²SCAN", "starting_structure": "a calculated one from the Materials Project"}, "values": {"bulk_modulus_GPa": 41.8, "shear_modulus_GPa": 16.2, "young_modulus_GPa": 43.0, "poisson_ratio": 0.33, "elastically_stable": true, "elastic_constants_GPa": {"C11": 67.8, "C12": 37.8, "C13": 29.7, "C33": 52.3, "C44": 11.5, "C66": 34.8}, "density_g_per_cm3": 6.99, "hydrostatic_bulk_modulus_GPa": 41.1, "bulk_modulus_bounds_GPa": [41.1, 42.5], "shear_modulus_bounds_GPa": [14.8, 17.6], "universal_anisotropy_index": 0.99, "bulk_over_shear_modulus": 2.58, "young_moduli_along_x_y_z_GPa": [42.3, 42.3, 35.6], "linear_compressibilities_along_x_y_z_per_TPa": [6.01, 6.01, 12.3], "longitudinal_sound_speed_km_per_s": 3.01, "transverse_sound_speed_km_per_s": 1.52, "mean_sound_speed_km_per_s": 1.71, "debye_temperature_K": 190, "minimum_lattice_thermal_conductivity_W_per_m_K": 0.47}, "ground_state": {"method": "r²SCAN", "program": "dft", "energy_above_hull_meV_per_atom": 0, "magnetic_order": "none"}, "run_times": {"this_property": ["r²SCAN relaxation in a fixed cell for the elastic constants, 5 runs (18 atoms, 75 k-points): from 8 s (1 step) to 20 s (5 steps) on 16 vCPUs (AMD EPYC), summing to 85 s."]}}